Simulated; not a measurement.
{"formula": "La2HfCo9", "space_group": "R-3m", "property": "Bader charges", "method": {"name": "r²SCAN, with Bader's analysis of the density", "program": "our DFT code", "known_error": "In our tests on over 100 crystals, our DFT code's and VASP's mean charges of an element differed by 0.01 e in the median, and by about 0.3 e at most, in perchlorates, where our DFT code's match a calculation with all the electrons."}, "notes": ["Sites are numbered by element in the order of the structure's list, and are given only where an element's atoms differ by 0.05 e or more.", "A Bader charge is not an oxidation state: in a salt it's usually smaller, and in an alloy it also counts how the atoms share the space.", "Our own script averages the atoms' charges, and gives any maximum of the density on a bond between two like atoms of a non-metal or metalloid to those atoms.", "Electrons between the atoms, as in an electride, count as an atom's unless the density has a maximum there.", "The values leave out spin–orbit coupling.", "The remaining notes are on the crystal's structure and ground state.", "r²SCAN puts the magnetic metals Cr, Fe and Co too low in energy beside many of their compounds, so one that has been made can seem unstable, most of all where that element is among its competing phases.", "r²SCAN can give a metal moments that are too large, or that the real one lacks, and can choose the wrong order."], "structure": {"cell": {"a": 4.834, "c": 26.263}, "sites": [["La", "6c", 0, 0, 0.1388], ["Hf", "3a", 0, 0, 0], ["Co", "3b", 0, 0, 0.5], ["Co", "6c", 0, 0, 0.329], ["Co", "18h", 0.1627, 0.8373, 0.4085]], "relaxed_in": "r²SCAN", "starting_structure": "a calculated one from the Alexandria database"}, "values": {"mean_charges_e": {"La": 1.07, "Hf": 1.66, "Co": -0.42}, "charges_of_unlike_sites_e": {"Co1": -0.57, "Co2": -0.42, "Co3": -0.4}, "mean_basin_volumes_Å3": {"La": 19.4, "Hf": 14.5, "Co": 13.8}}, "ground_state": {"method": "r²SCAN", "program": "our DFT code", "energy_above_hull_meV_per_atom": 149, "magnetic_order": "ferromagnetic"}, "run_times": {"this_property": ["Our DFT code, r²SCAN single point with Bader charges (12 atoms, 500 k-points, spin-polarised): 51 s on 16 vCPUs (Intel Xeon)."]}}